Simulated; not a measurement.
{"material": "amorphous SiO₂/largely crystalline HfO₂ with an oxide layer of 50% B and 50% Pa, at 3.6×10¹⁴ cations/cm²", "family": "thinner and thicker dipole layers between amorphous silica and largely crystalline hafnia", "design": {"dopant": "Pa", "codopant": "B", "share": 50, "cations": 4}, "added_cations_1e14_per_cm2": {"B": 1.81, "Pa": 1.81}, "method": "Learned potentials made this structure. NEP89 quenched the two films, and PET-MAD relaxed them, and then, with every mass set to 25 u, melted the middle of the stack at 5000 K, held it at 3200 K for 4.5 ps, cooled it to 1400 K in 9 ps and then to 100 K, and relaxed it. r²SCAN at 500 eV (PAW, Γ point, dipole correction) then relaxed it for up to 12 steps, towards 0.12 eV/Å. Atoms tagged 0 stayed where the potentials put them, and those tagged 2 moved as one body. The undoped stacks' and crystalline oxides' values were calculated beforehand in the DFT code, with the same PAW files. A threshold shift is the vacuum step of a blank, which is the same stack with a layer of HfO₂, less this stack's. The blank's layer has as many cations as this one. What HSE06 adds to the blank is taken from a blank with eight. No cell was tested for whether bonds still join the silica to the hafnia.", "check_against_measurements": "At this dose the method failed its check. With La, Al and Y, mean shifts from the blank were 0.165 V off, where predicting no shift gives 0.166, though the three came out in the measured order. From the stack with no layer, which wasn't the check's zero, they were 0.05 V off. The measured values were interpolated or scaled from other doses, and the other elements and quantities are unchecked at this one. No measured shift was compared for B. No measured shift was compared for Pa.", "limits": "There is no silicon channel, gate metal or fixed charge, and the layer was put at the interface by hand. The potentials have no explicit long-range electrostatics. PET-MAD's energies favour large dipoles more than r²SCAN's do, so it probably exaggerates differences between layers. The slab's free faces can set its gap. The melt's height is fixed by an assumed volume for each oxide, which the added thickness mostly repeats.", "note": "This is one small glass. Its step scatters from glass to glass by 0.6 to 1.2 V, depending on the layer, so only the mean of many is a prediction. A state's shares are as the DFT code divides it among the atoms, and another division would give other shares.", "zero_of_the_shifts": "The blank only adds HfO₂ to HfO₂, which should shift nothing, yet its vacuum step lies 0.21 ± 0.05 V from that of the stack with no layer, for an unknown cause. So the zero of these shifts is unsure by about that much, and those from the blank were mostly more negative than the measured ones.", "threshold_shift_of_all_cells_V": {"mean": -0.231, "standard_error": 0.065, "cells": 126, "mean_from_the_stack_with_no_layer": -0.014}, "r2SCAN": {"vacuum_step_hafnia_less_silica_eV": 0.197, "slab_gap_eV": 3.189, "highest_filled_state_shares": {"Si": 0.0, "O": 0.94, "Hf": 0.05, "B": 0.0, "Pa": 0.01}, "lowest_empty_state_shares": {"Si": 0.0, "O": 0.12, "Hf": 0.01, "B": 0.0, "Pa": 0.87}, "threshold_shift_V": -0.696, "largest_force_left_eV_per_angstrom": 0.108, "dopants": {"B": {"effective_coordination_number": 2.96, "oxygen_bond_angstrom": 1.396, "share_of_its_oxygens_on_Si": 0.0, "share_of_its_oxygens_on_Hf": 1.0}, "Pa": {"effective_coordination_number": 5.75, "oxygen_bond_angstrom": 2.202, "share_of_its_oxygens_on_Si": 0.36, "share_of_its_oxygens_on_Hf": 0.64}}, "Si_O_Si_bridges": 42, "oxygens_on_one_Si": 12, "O_O_bonds": 0}, "structure_from_the_learned_potentials": {"cell_angstrom": [10.5, 10.5, 29.0], "elements": "Si O O Si Si Si Si O O Si Si O Si O O O O O O Si O O Si O O O O Si O Si O Si O O O O O O Si O O O Si O Si O Si Si O Si O Si Si O O Si O O O O O O O Si O Si O O O O O O O O O O Hf O O O O O O Hf Hf O Hf Hf Hf Hf O Hf O O Hf Hf Hf O O O O O O Hf Hf O O O O O O O Hf O O Hf O O O O O Hf O Hf O O O O O O O Hf O Hf O Hf Hf O O O Hf O Hf Hf B O Pa O O O O O B O Pa O", "tags": "111001111100101010001101100110101000101010111000011100101001101101110101111211211211111112111211211121221121112122111221211122121221121121112211111111111111", "positions_angstrom": [[0.651, 0.82, 15.019], [3.667, 4.11, 10.924], [3.098, 8.177, 11.779], [3.596, 3.694, 6.719], [5.059, 10.08, 8.539], [7.57, 4.552, 12.17], [1.98, 5.646, 14.339], [2.769, 2.244, 12.557], [2.005, 0.148, 14.478], [1.699, 7.404, 11.817], [6.963, 6.134, 8.306], [6.933, 4.547, 8.597], [0.2, 9.981, 11.214], [4.485, 0.013, 5.329], [6.251, 10.228, 15.079], [4.47, 0.942, 7.843], [1.66, 0.196, 11.194], [0.477, 1.61, 7.986], [4.698, 9.013, 7.391], [1.615, 8.083, 7.178], [2.95, 4.68, 13.451], [10.188, 5.698, 9.481], [4.222, 6.594, 6.672], [1.062, 4.121, 11.663], [8.054, 3.781, 10.804], [10.227, 4.294, 7.328], [6.672, 10.283, 8.706], [4.345, 9.077, 11.423], [4.061, 0.026, 12.261], [5.058, 1.201, 6.326], [7.572, 5.768, 17.918], [3.952, 9.093, 5.928], [10.005, 10.395, 9.81], [4.401, 7.62, 5.391], [2.312, 8.982, 5.969], [0.42, 6.954, 7.106], [1.838, 6.261, 10.67], [8.428, 6.353, 7.604], [4.214, 3.111, 9.746], [5.656, 6.439, 7.414], [0.502, 8.394, 11.404], [4.059, 3.789, 8.267], [2.95, 1.056, 11.484], [3.433, 1.715, 10.095], [7.225, 3.27, 9.518], [4.502, 2.638, 5.875], [7.608, 0.792, 7.807], [0.862, 3.185, 7.803], [8.03, 2.126, 8.678], [7.009, 7.488, 11.221], [9.86, 10.498, 12.475], [0.938, 4.973, 10.252], [9.959, 5.845, 7.845], [2.048, 3.235, 6.703], [8.137, 8.503, 11.725], [10.395, 0.1, 8.24], [6.898, 7.128, 9.619], [1.39, 3.783, 9.23], [3.802, 5.15, 6.071], [4.365, 9.598, 9.898], [1.497, 6.828, 13.331], [8.996, 0.065, 7.378], [8.837, 4.618, 13.151], [6.584, 2.238, 13.638], [0.916, 9.347, 7.979], [2.615, 3.812, 12.145], [5.768, 2.721, 9.966], [5.671, 8.29, 11.793], [6.688, 1.162, 6.491], [7.006, 0.987, 12.692], [2.917, 7.122, 7.587], [6.989, 6.027, 11.927], [3.64, 10.023, 19.739], [2.275, 8.619, 17.101], [9.222, 7.566, 19.87], [6.774, 0.261, 23.671], [4.303, 5.028, 16.676], [0.92, 1.321, 16.611], [8.704, 6.038, 22.031], [1.401, 3.41, 18.888], [4.462, 4.568, 18.715], [9.968, 3.997, 21.29], [0.708, 4.846, 14.968], [6.884, 9.966, 18.812], [9.546, 3.581, 14.634], [3.924, 0.981, 16.52], [3.984, 0.118, 14.59], [6.016, 1.414, 16.503], [0.139, 2.36, 20.232], [5.301, 5.838, 22.541], [6.474, 5.957, 20.984], [5.685, 2.248, 20.499], [6.771, 3.903, 19.498], [3.614, 9.429, 22.499], [5.906, 5.872, 19.142], [10.328, 5.913, 20.747], [7.64, 7.616, 21.325], [3.722, 2.181, 19.547], [0.452, 6.942, 16.805], [7.78, 8.049, 14.455], [6.686, 4.839, 23.515], [2.762, 5.967, 15.725], [0.406, 7.539, 21.795], [5.534, 9.88, 22.481], [1.022, 4.877, 17.194], [6.49, 8.137, 19.714], [7.448, 2.704, 21.581], [6.044, 1.374, 18.636], [7.795, 0.601, 17.098], [3.803, 6.965, 20.093], [2.026, 2.501, 21.416], [10.122, 5.447, 18.744], [2.778, 0.573, 21.244], [6.099, 7.908, 22.651], [9.275, 2.285, 18.677], [7.902, 3.694, 17.92], [2.721, 3.576, 16.781], [6.419, 0.293, 20.864], [4.66, 4.125, 21.518], [5.611, 5.912, 15.44], [3.547, 6.569, 23.043], [3.027, 3.985, 20.327], [5.207, 1.919, 14.469], [3.716, 8.549, 18.482], [8.582, 9.295, 21.942], [9.926, 0.829, 21.386], [0.237, 2.127, 14.176], [8.938, 2.425, 23.62], [9.821, 10.428, 15.367], [1.874, 5.664, 21.008], [4.494, 1.315, 22.067], [9.142, 7.175, 17.891], [5.296, 9.451, 17.553], [8.216, 0.954, 22.502], [10.462, 8.963, 17.666], [10.225, 9.337, 20.734], [8.34, 4.08, 22.716], [8.878, 10.091, 19.255], [1.111, 0.804, 19.184], [2.35, 5.792, 18.467], [2.497, 7.696, 21.799], [1.492, 9.628, 21.547], [9.732, 0.437, 17.586], [2.536, 1.838, 17.859], [2.434, 6.595, 19.563], [4.244, 8.698, 14.763], [5.989, 7.969, 15.769], [7.793, 2.39, 14.758], [6.403, 3.623, 12.822], [1.731, 7.795, 19.63], [6.227, 3.4, 16.793], [9.529, 4.055, 16.605], [1.001, 8.197, 17.158], [7.674, 8.363, 17.261], [8.122, 9.841, 13.55], [4.81, 6.875, 17.624]]}, "structure_after_r2SCAN": {"cell_angstrom": [10.5, 10.5, 29.0], "elements": "Si O O Si Si Si Si O O Si Si O Si O O O O O O Si O O Si O O O O Si O Si O Si O O O O O O Si O O O Si O Si O Si Si O Si O Si Si O O Si O O O O O O O Si O Si O O O O O O O O O O Hf O O O O O O Hf Hf O Hf Hf Hf Hf O Hf O O Hf Hf Hf O O O O O O Hf Hf O O O O O O O Hf O O Hf O O O O O Hf O Hf O O O O O O O Hf O Hf O Hf Hf O O O Hf O Hf Hf B O Pa O O O O O B O Pa O", "tags": "111001111100101010001101100110101000101010111000011100101001101101110101111211211211111112111211211121221121112122111221211122121221121121112211111111111111", "positions_angstrom": [[0.634, 0.738, 14.867], [3.687, 4.112, 10.897], [3.131, 8.15, 11.747], [3.596, 3.694, 6.719], [5.059, 10.08, 8.539], [7.543, 4.553, 12.136], [1.953, 5.63, 14.246], [2.764, 2.251, 12.525], [1.988, 0.059, 14.333], [1.724, 7.395, 11.746], [6.963, 6.134, 8.306], [6.933, 4.547, 8.597], [0.208, 9.964, 11.175], [4.485, 0.013, 5.329], [6.215, 10.141, 14.945], [4.47, 0.942, 7.843], [1.649, 0.208, 11.156], [0.477, 1.61, 7.986], [4.698, 9.013, 7.391], [1.615, 8.083, 7.178], [2.99, 4.708, 13.391], [10.185, 5.698, 9.48], [4.222, 6.594, 6.672], [1.072, 4.145, 11.654], [8.071, 3.782, 10.786], [10.227, 4.294, 7.328], [6.672, 10.283, 8.706], [4.35, 9.08, 11.392], [4.047, 0.021, 12.216], [5.058, 1.201, 6.326], [7.542, 5.676, 17.76], [3.952, 9.093, 5.928], [9.984, 10.404, 9.798], [4.401, 7.62, 5.391], [2.312, 8.982, 5.969], [0.42, 6.954, 7.106], [1.88, 6.255, 10.602], [8.428, 6.353, 7.604], [4.226, 3.101, 9.734], [5.656, 6.439, 7.414], [0.544, 8.382, 11.286], [4.059, 3.789, 8.267], [2.937, 1.062, 11.456], [3.435, 1.71, 10.07], [7.229, 3.268, 9.512], [4.502, 2.638, 5.875], [7.608, 0.792, 7.807], [0.862, 3.185, 7.803], [8.03, 2.126, 8.678], [7.013, 7.483, 11.188], [9.865, 10.431, 12.452], [0.945, 4.978, 10.237], [9.959, 5.845, 7.845], [2.048, 3.235, 6.703], [8.167, 8.471, 11.69], [10.395, 0.1, 8.24], [6.899, 7.15, 9.588], [1.39, 3.783, 9.23], [3.802, 5.15, 6.071], [4.336, 9.588, 9.869], [1.475, 6.825, 13.252], [8.996, 0.065, 7.378], [8.79, 4.666, 13.128], [6.563, 2.176, 13.506], [0.916, 9.347, 7.979], [2.632, 3.818, 12.11], [5.777, 2.706, 9.95], [5.698, 8.328, 11.741], [6.688, 1.162, 6.491], [6.961, 0.906, 12.563], [2.917, 7.122, 7.587], [6.938, 6.014, 11.862], [3.62, 9.885, 19.589], [2.231, 8.529, 16.966], [9.185, 7.465, 19.71], [6.738, 0.155, 23.506], [4.25, 4.928, 16.51], [0.896, 1.208, 16.461], [8.667, 5.931, 21.866], [1.37, 3.299, 18.724], [4.44, 4.419, 18.532], [9.932, 3.891, 21.125], [0.69, 4.782, 14.808], [6.845, 9.854, 18.665], [9.548, 3.51, 14.499], [3.908, 0.893, 16.407], [3.968, 0.03, 14.504], [6.008, 1.323, 16.372], [0.115, 2.255, 20.098], [5.265, 5.731, 22.376], [6.446, 5.851, 20.818], [5.649, 2.146, 20.34], [6.748, 3.802, 19.335], [3.578, 9.322, 22.334], [5.867, 5.733, 18.987], [10.287, 5.807, 20.593], [7.604, 7.509, 21.16], [3.681, 2.062, 19.393], [0.413, 6.852, 16.664], [7.668, 8.024, 14.337], [6.65, 4.732, 23.35], [2.688, 5.918, 15.661], [0.37, 7.432, 21.63], [5.498, 9.774, 22.316], [0.995, 4.779, 17.048], [6.441, 8.043, 19.567], [7.411, 2.598, 21.416], [6.013, 1.275, 18.481], [7.78, 0.517, 16.948], [3.792, 6.817, 19.941], [1.989, 2.394, 21.251], [10.072, 5.342, 18.586], [2.742, 0.466, 21.078], [6.063, 7.802, 22.486], [9.264, 2.191, 18.533], [7.906, 3.603, 17.78], [2.689, 3.474, 16.602], [6.383, 0.187, 20.698], [4.623, 4.018, 21.352], [5.538, 5.831, 15.265], [3.511, 6.462, 22.878], [2.992, 3.877, 20.16], [5.199, 1.854, 14.355], [3.672, 8.419, 18.339], [8.546, 9.188, 21.777], [9.89, 0.723, 21.221], [0.248, 2.06, 14.037], [8.902, 2.318, 23.455], [9.795, 10.343, 15.194], [1.838, 5.557, 20.843], [4.458, 1.208, 21.902], [9.102, 7.081, 17.742], [5.259, 9.329, 17.387], [8.18, 0.847, 22.336], [10.42, 8.875, 17.523], [10.187, 9.232, 20.583], [8.304, 3.974, 22.551], [8.838, 9.999, 19.106], [1.086, 0.698, 19.034], [2.329, 5.646, 18.337], [2.461, 7.59, 21.634], [1.456, 9.521, 21.382], [9.699, 0.35, 17.456], [2.498, 1.74, 17.708], [2.414, 6.452, 19.434], [4.21, 8.612, 14.668], [5.952, 7.869, 15.672], [7.825, 2.276, 14.569], [6.38, 3.589, 12.742], [1.731, 7.672, 19.469], [6.267, 3.298, 16.626], [9.525, 3.942, 16.45], [0.956, 8.107, 17.015], [7.639, 8.28, 17.134], [8.103, 9.816, 13.482], [4.793, 6.766, 17.462]]}, "run_times": ["melt and quench of 2 cells with the learned potential PET-MAD, 64 runs (156 atoms): 2,902 to 4,770 s each on 4 vCPUs (AMD EPYC).", "r²SCAN relaxation, 127 runs (156 atoms): 248 to 3,036 s each on 16 vCPUs (AMD EPYC, Intel Xeon).", "HSE06 single point, 4 runs (156 atoms): 382 to 562 s each on 16 vCPUs (AMD EPYC)."]}